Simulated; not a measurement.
{"material": "amorphous As₂₉Ag₂₂Ge₁₉Se₃₀", "nominal_atomic_percent": {"Ag": 22.0, "As": 29.0, "Ge": 19.0, "Se": 30.0}, "how_its_cells_were_made": "The learned potential PET-MAD-S 1.6 cooled 6 melts of about 100 atoms (starting temperature 900 to 1100 K) at 7.4 to 8.7 K/ps, under 1 GPa and with its pressure corrected to DFT's, to 45% of their starting temperature, and then to 300 K in a few ps. VASP, in r²SCAN+rVV10 without spin, then relaxed each glass's atoms and volume at 0 K. The melts were cooled under a load, which was chosen to bring six trial glasses near their measured densities. So fast a quench leaves more disorder than a real glass has, and the composition may really crystallise or unmix.", "cells": 6, "density": {"method": "The volume that VASP's r²SCAN+rVV10 gave after the learned potential's quench.", "known_error": "It was about 4% under the measured density in 32 chalcogenide glasses and films.", "g_per_cm3": 5.81}, "thermal_conductivity": {"method": "Calculated by the harmonic theory of Allen and Feldman, in r²SCAN+rVV10 without spin, by our plane-wave PAW DFT code. That relaxed each cell's atoms again at its volume, to 0.003 eV/Å, and found its force constants by perturbation theory, at 420 eV and Γ. They were interpolated to 4×4×4 wavevectors, with the long-ranged forces of the Born charges. Those forces are left out in cells 1, 3, 4 and 6, and the levels there are smeared by 0.05 eV. A mode's diffusivity sums its couplings to the others by the heat flux, and we gave that sum's delta function a Gaussian's standard deviation of 0.39 to 0.41 meV, which is four spacings of the lower half of the modes. The modes have Bose–Einstein statistics, and the structure is frozen at every temperature. Anharmonicity, the long free paths of sound waves, any electrons' heat and a film's interfaces are left out.", "known_error": "It usually reads low, and it failed its check on changes. For about 35 chalcogenide glasses and films at room temperature, it gave a median of about 0.75 of the measured value, and 0.6 to 1.15 for eight in ten. Most bulk selenides read about 0.7, as did Ge₂Sb₂Te₅, the best-measured film, while one laboratory's films and two Te-rich glasses mostly read high. It followed the changes among bulk Ge–Ga–Se glasses, but among like tellurides it did worse than assuming none. Other temperatures are unchecked, and many such glasses soften or crystallise below 600 K.", "numerical_tests": "In tests on about ten chalcogenide cells, another k-point moved the value at 300 K by up to 4%, and the recommended 500 eV by about 1% at most. Leaving out the Born charges' forces lowered it by 2 to 6%. VASP's force constants, with our own sum, gave 7% more in one cell. Twice the atoms moved GeSe₂'s by −1 ± 3%.", "at_300_k_w_per_m_k": 0.208, "its_standard_error_over_the_cells": 0.005, "by_cell_at_300_k_w_per_m_k": {"1": 0.215, "2": 0.205, "3": 0.212, "4": 0.207, "5": 0.189, "6": 0.221}, "thermal_diffusivity_at_300_k_mm2_per_s": 0.124, "by_temperature_w_per_m_k": {"100 K": 0.186, "150 K": 0.199, "200 K": 0.204, "250 K": 0.207, "300 K": 0.208, "400 K": 0.209, "500 K": 0.21, "600 K": 0.211}, "notes_on_the_results": {"cautions": ["Cell 6: Its response to a field was very uneven, or off by over 10% by the program's estimate, so it was run again without the field."]}}, "minimum_thermal_conductivity": {"method": "Cahill and Pohl's formula, for comparison, with the speeds of sound from Voigt's averages of VASP's r²SCAN+rVV10 elastic constants. For those a learned potential proposed how the ions follow a strain.", "known_error": "It reads high. For about 35 chalcogenides, the value at 300 K was a median 1.3 times the measured one, and 1.1 to 2.1 for eight in ten. Such cells' Young's moduli average about 14% under the measured ones, so the speeds are probably a little low.", "longitudinal_and_transverse_speeds_km_per_s": [3.02, 1.51], "at_300_k_w_per_m_k": 0.4, "at_high_temperature_w_per_m_k": 0.41}, "thermodynamics": {"method": "Our harmonic sums over the same r²SCAN+rVV10 modes of our DFT code, at constant volume.", "known_error": "They weren't checked against measurements. They leave out anharmonicity, expansion, the glass transition and the configurational entropy.", "heat_capacity_j_per_g_k": {"100 K": 0.218, "150 K": 0.256, "200 K": 0.273, "250 K": 0.283, "300 K": 0.288, "400 K": 0.293, "500 K": 0.296, "600 K": 0.297}, "vibrational_entropy_at_300_k_j_per_k_and_mole_of_atoms": 42.0, "zero_point_energy_mev_per_atom": 24.7}, "vibrations": {"method": "Our sums over the same harmonic r²SCAN+rVV10 modes and Allen–Feldman diffusivities of our DFT code, with the cells pooled. A participation ratio is 1 where all atoms share a mode's energy equally.", "known_error": "They weren't checked against measurements. In four cells of various glasses, VASP's wavenumbers agreed within about 5 cm⁻¹ (root mean square). So small a cell describes the lowest band poorly, and overstates a localised mode's participation ratio.", "columns": ["per cent of the modes", "their mean diffusivity in mm²/s", "per cent of the conductivity at 300 K", "their mean participation ratio at Γ", "per cent of the infrared intensity at Γ, by the Born charges of cells 2 and 5"], "by_wavenumber_per_cm": {"0 to 20": [1.7, 0.485, 7.0, 0.15, 0.3], "20 to 40": [8.9, 0.244, 18.1, 0.28, 1.4], "40 to 60": [11.0, 0.222, 20.4, 0.41, 3.0], "60 to 80": [11.0, 0.201, 18.3, 0.49, 3.9], "80 to 100": [9.4, 0.158, 12.3, 0.47, 3.9], "100 to 120": [7.8, 0.124, 7.9, 0.4, 3.5], "120 to 140": [6.7, 0.094, 5.1, 0.31, 5.6], "140 to 160": [6.3, 0.066, 3.3, 0.24, 8.5], "160 to 180": [6.3, 0.045, 2.2, 0.2, 13.0], "180 to 200": [5.9, 0.03, 1.4, 0.16, 12.1], "200 to 220": [6.4, 0.023, 1.2, 0.15, 14.3], "220 to 240": [6.8, 0.024, 1.2, 0.14, 9.6], "240 to 260": [6.5, 0.02, 1.0, 0.13, 11.1], "260 to 280": [4.2, 0.014, 0.4, 0.08, 6.3], "280 to 300": [1.0, 0.004, 0.0, 0.04, 3.0], "300 to 320": [0.1, 0.0, 0.0, 0.02, 0.4]}}, "run_times": ["r²SCAN+rVV10 relaxation, perturbation theory and Allen–Feldman sums in our DFT code, 4 runs (99 to 101 atoms): 2,847 to 3,901 s each on 16 vCPUs (AMD EPYC).", "r²SCAN+rVV10 relaxation, perturbation theory with a field and Allen–Feldman sums in our DFT code, 3 runs (99 to 101 atoms): 3,293 to 3,661 s each on 16 vCPUs (AMD EPYC)."]}